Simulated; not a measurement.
{"formula": "Ca2InGa2", "space_group": "C2/m", "property": "Bader charges", "method": {"name": "r²SCAN, with Bader's analysis of the density", "program": "our DFT code", "known_error": "In our tests on over 100 crystals, our DFT code's and VASP's mean charges of an element differed by 0.01 e in the median, and by about 0.3 e at most, in perchlorates, where our DFT code's match a calculation with all the electrons."}, "notes": ["Sites are numbered by element in the order of the structure's list, and are given only where an element's atoms differ by 0.05 e or more.", "A Bader charge is not an oxidation state: in a salt it's usually smaller, and in an alloy it also counts how the atoms share the space.", "Our own script averages the atoms' charges, and gives any maximum of the density on a bond between two like atoms of a non-metal or metalloid to those atoms.", "Electrons between the atoms, as in an electride, count as an atom's unless the density has a maximum there."], "structure": {"cell": {"a": 11.245, "b": 4.56, "c": 11.005, "beta": 117.96}, "sites": [["Ca", "4i", 0.0018, 0, 0.3221], ["Ca", "4i", 0.1852, 0, 0.1017], ["In", "4i", 0.2809, 0, 0.6529], ["Ga", "4i", 0.3708, 0, 0.4449], ["Ga", "4i", 0.4749, 0, 0.104]], "relaxed_in": "r²SCAN", "starting_structure": "a calculated one from the Alexandria database"}, "values": {"mean_charges_e": {"Ca": 1.35, "In": -0.57, "Ga": -1.06}, "charges_of_unlike_sites_e": {"Ga1": -0.71, "Ga2": -1.41}, "mean_basin_volumes_Å3": {"Ca": 15.8, "In": 30.2, "Ga": 31.4}}, "ground_state": {"method": "r²SCAN", "program": "our DFT code", "energy_above_hull_meV_per_atom": 47, "magnetic_order": "none"}, "run_times": {"this_property": ["Our DFT code, r²SCAN single point with Bader charges (10 atoms, 450 k-points): 16 s on 16 vCPUs (AMD EPYC)."]}}